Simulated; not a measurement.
{"formula": "MgZrN2", "space_group": "Pnma", "property": "electric field gradients and quadrupole couplings", "method": {"name": "r²SCAN", "program": "dft", "known_error": "In our tests on 74 crystals, 83 quadrupole couplings of various elements lay typically 10% from the measured ones, and within 25% four times in five, though small ones can be far off."}, "notes": ["The gradients are for atoms at rest. Vzz is the tensor's principal value of largest size. A coupling is the size of eQVzz/h, for the isotope's tabulated quadrupole moment Q (Stone, IAEA, INDC(NDS)-0833, 2021). A site's number counts its element's sites in the structure's order.", "The remaining notes are on the crystal's structure and ground state.", "The gap in r²SCAN is typically 20 to 30% too narrow, by our tests."], "caution": "Some of these results are doubtful; see the notes after them.", "values": {"sites": {"Mg": {"Vzz_1e21_V_per_m2": 0.62, "asymmetry": 0.15, "isotope": "25Mg", "quadrupole_coupling_size_MHz": 2.98, "highest_NQR_line_MHz": 0.889}, "Zr": {"Vzz_1e21_V_per_m2": 3.12, "asymmetry": 0.85, "isotope": "91Zr", "quadrupole_coupling_size_MHz": 13.3, "highest_NQR_line_MHz": 3.61}, "N1": {"Vzz_1e21_V_per_m2": -1.27, "asymmetry": 0.25, "Vzz_axis": "at 24° to its shortest bond (to Zr)", "isotope": "14N", "quadrupole_coupling_size_MHz": 0.626, "highest_NQR_line_MHz": 0.509}, "N2": {"Vzz_1e21_V_per_m2": -1.25, "asymmetry": 0.97, "isotope": "14N", "quadrupole_coupling_size_MHz": 0.619, "highest_NQR_line_MHz": 0.615}}}, "structure": {"cell": {"a": 6.426, "b": 4.468, "c": 7.4}, "sites": [["Mg", "4c", 0.0786, 0.25, 0.119], ["Zr", "4c", 0.0893, 0.25, 0.6308], ["N", "4c", 0.4172, 0.25, 0.6302], ["N", "4c", 0.4194, 0.25, 0.1154]], "relaxed_in": "r²SCAN", "starting_structure": "a calculated one from the Materials Project"}, "ground_state": {"method": "r²SCAN", "program": "dft", "energy_above_hull_meV_per_atom": 41, "magnetic_order": "none"}, "notes_on_the_results": {"notes": ["By Löwdin's projections, N1's p orbital along the axis of Vzz holds 1.51 electrons, and the two across it 1.55 each on average; N2's p orbital along the axis of Vzz holds 1.48 electrons, and the two across it 1.52 each on average. These counts move charge from anions to cations, so they compare only between sites with like neighbours, and to about 0.03 electron. In our tests an imbalance of under 0.2 electron followed the gradient poorly.", "Where the asymmetry is near 1, Vzz's sign and axis say little.", "The remaining notes are on the crystal's structure and ground state.", "The crystal lies 41 meV per atom above another structure of this formula, one from the Materials Project in space group I4_1/amd."]}, "run_times": {"this_property": ["r²SCAN single point with electric field gradients (16 atoms, 200 k-points): 7 s on 4 vCPUs (AMD EPYC).", "r²SCAN single point (16 atoms, 200 k-points): 17 s on 4 vCPUs (AMD EPYC).", "Together these used 96 vCPU-seconds."]}}